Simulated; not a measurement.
{"formula": "K2CaI4", "space_group": "Pbam", "property": "Bader charges", "method": {"name": "r²SCAN+rVV10, with Bader's analysis of the density", "program": "our DFT code", "known_error": "In our tests on over 100 crystals, our DFT code's and VASP's mean charges of an element differed by 0.01 e in the median, and by about 0.3 e at most, in perchlorates, where our DFT code's match a calculation with all the electrons."}, "notes": ["A Bader charge is not an oxidation state: in a salt it's usually smaller, and in an alloy it also counts how the atoms share the space.", "Our own script averages the atoms' charges, and gives any maximum of the density on a bond between two like atoms of a non-metal or metalloid to those atoms.", "The values leave out spin–orbit coupling.", "The remaining notes are on the crystal's structure and ground state.", "The gap of a halide in r²SCAN+rVV10 is typically 25 to 35% too narrow, by our tests.", "With spin–orbit coupling a gap in r²SCAN+rVV10 is usually too narrow, so it needn't be nearer the real one than the gap without."], "structure": {"cell": {"a": 8.694, "b": 14.222, "c": 4.742}, "sites": [["K", "4g", 0.0893, 0.3211, 0], ["Ca", "2b", 0, 0, 0.5], ["I", "4g", 0.2319, 0.0502, 0], ["I", "4h", 0.1248, 0.7973, 0.5]], "relaxed_in": "r²SCAN+rVV10", "starting_structure": "a calculated one from the Alexandria database"}, "values": {"mean_charges_e": {"K": 0.83, "Ca": 1.54, "I": -0.8}, "mean_basin_volumes_Å3": {"K": 22.5, "Ca": 14.9, "I": 55.3}}, "ground_state": {"method": "r²SCAN+rVV10", "program": "our DFT code", "energy_above_hull_meV_per_atom": 6, "magnetic_order": "none"}, "notes_on_the_results": {"notes": ["The basins leave out 4% of the cell, where the density is under 0.001 electrons per bohr³."]}, "run_times": {"this_property": ["Our DFT code, r²SCAN+rVV10 single point with Bader charges (14 atoms, 72 k-points): 81 s on 4 vCPUs (Intel Xeon)."]}}